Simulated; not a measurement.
{"material": "amorphous Ge₅₀Ga₂₀S₃₀", "nominal_atomic_percent": {"Ga": 20.0, "Ge": 50.0, "S": 30.0}, "how_its_cells_were_made": "A learned potential (a NEP) cooled 6 melts of about 100 atoms (starting temperature 1200 K) at 0.7 K/ps, under 0.3 GPa, and another, PET-MAD, annealed them. VASP, in r²SCAN+rVV10 without spin, then relaxed each glass's atoms and volume at 0 K. The melts were cooled under a load, which was chosen to bring six trial glasses near their measured densities. So fast a quench leaves more disorder than a real glass has, and the composition may really crystallise or unmix.", "cell": "Number 4 of 6. One cell's values scatter about the glass's.", "atoms_in_the_cell": {"Ga": 20, "Ge": 50, "S": 30}, "structure": {"method": "A learned potential's quench, last relaxed in r²SCAN+rVV10 by our DFT code.", "cubic_cell_side_angstrom": 13.165, "positions_angstrom": {"Ga": [[6.57, 4.87, 5.46], [10.04, 3.85, 0.7], [0.63, 10.15, 5.94], [6.33, 8.29, 3.46], [9.73, 9.25, 7.76], [9.33, 6.01, 3.38], [3.44, 12.55, 2.06], [3.4, 7.17, 0.66], [2.97, 6.88, 5.65], [3.04, 9.29, 8.28], [6.64, 6.54, 10.88], [9.95, 4.94, 9.86], [5.01, 1.88, 7.45], [11.28, 0.99, 5.19], [6.73, 11.05, 1.86], [0.51, 2.68, 10.4], [9.5, 12.11, 12.72], [12.87, 1.14, 1.46], [5.12, 2.23, 3.61], [1.83, 0.73, 5.24]], "Ge": [[10.38, 1.27, 8.9], [0.22, 6.47, 9.87], [10.23, 9.71, 4.56], [7.91, 10.59, 9.64], [7.26, 11.2, 7.31], [11.42, 6.99, 13.11], [0.02, 3.13, 7.93], [6.3, 8.87, 10.29], [4.34, 3.25, 0.05], [11.24, 12.87, 7.21], [13.15, 5.32, 0.55], [8.54, 7.99, 4.46], [12.68, 6.01, 5.27], [1.4, 8.6, 9.94], [10.92, 10.77, 2.5], [6.84, 3.14, 10.32], [1.2, 10.39, 0.13], [5.27, 12.53, 11.99], [0.44, 5.51, 7.58], [5.75, 7.51, 1.26], [9.59, 11.22, 6.4], [12.82, 10.37, 10.04], [4.7, 10.08, 11.78], [11.6, 0.16, 12.75], [11.15, 4.51, 3.91], [3.36, 5.28, 12.27], [2.11, 12.64, 8.66], [7.66, 12.58, 11.11], [6.7, 3.69, 12.85], [7.27, 6.09, 13.12], [3.46, 1.16, 12.18], [12.17, 3.47, 1.86], [12.23, 9.22, 0.9], [9.41, 6.22, 0.98], [1.64, 0.58, 10.72], [1.42, 6.74, 2.05], [0.01, 11.49, 7.9], [7.97, 1.15, 9.38], [12.16, 8.44, 5.44], [1.09, 4.81, 11.49], [12.17, 12.82, 3.3], [5.31, 6.98, 5.16], [9.58, 2.75, 4.77], [2.58, 8.78, 12.1], [10.52, 9.4, 10.35], [7.61, 2.6, 3.17], [11.12, 6.97, 10.67], [11.52, 1.79, 11.0], [0.25, 12.04, 11.77], [6.13, 8.88, 6.63]], "S": [[9.91, 3.33, 11.54], [10.84, 3.43, 8.05], [5.62, 12.93, 1.12], [3.88, 0.32, 4.12], [3.92, 11.35, 8.8], [0.91, 11.96, 4.35], [1.56, 5.71, 4.16], [9.81, 9.85, 12.41], [7.18, 4.85, 3.19], [8.15, 7.74, 6.87], [6.9, 0.51, 7.38], [4.47, 5.95, 10.47], [2.09, 0.83, 0.94], [4.75, 2.79, 9.5], [2.77, 1.16, 7.29], [8.94, 11.9, 1.84], [3.89, 3.54, 2.22], [7.66, 5.09, 9.31], [0.13, 8.43, 2.79], [2.75, 9.26, 5.97], [8.27, 3.68, 6.39], [6.41, 9.5, 0.17], [2.65, 5.68, 7.51], [5.82, 10.51, 3.77], [0.13, 2.34, 5.57], [2.79, 10.46, 1.79], [8.18, 2.33, 0.92], [5.05, 8.14, 8.49], [4.75, 3.32, 5.65], [11.56, 7.96, 7.65]]}}, "density": {"method": "The volume that VASP's r²SCAN+rVV10 gave after the learned potential's quench.", "known_error": "It was about 4% under the measured density in 32 chalcogenide glasses and films.", "g_per_cm3": 4.36}, "thermal_conductivity": {"method": "Calculated by the harmonic theory of Allen and Feldman, in r²SCAN+rVV10 without spin, by our plane-wave PAW DFT code. That relaxed the cell's atoms again at its volume, to 0.003 eV/Å, and found its force constants by perturbation theory, at 420 eV and Γ. They were interpolated to 4×4×4 wavevectors. The long-ranged forces of the Born charges are left out in this cell, where the filled and empty levels at that k-point, which may be a defect's, lie within 0.5 eV, and the levels there are smeared by 0.05 eV. A mode's diffusivity sums its couplings to the others by the heat flux, and we gave that sum's delta function a Gaussian's standard deviation of 0.64 meV, which is four spacings of the lower half of the modes. The modes have Bose–Einstein statistics, and the structure is frozen at every temperature. Anharmonicity, the long free paths of sound waves, any electrons' heat and a film's interfaces are left out.", "known_error": "It usually reads low, and it failed its check on changes. For about 35 chalcogenide glasses and films at room temperature, it gave a median of about 0.75 of the measured value, and 0.6 to 1.15 for eight in ten. Most bulk selenides read about 0.7, as did Ge₂Sb₂Te₅, the best-measured film, while one laboratory's films and two Te-rich glasses mostly read high. It followed the changes among bulk Ge–Ga–Se glasses, but among like tellurides it did worse than assuming none. Other temperatures are unchecked, and many such glasses soften or crystallise below 600 K.", "at_300_k_w_per_m_k": 0.34, "along_x_y_and_z_at_300_k_w_per_m_k": [0.368, 0.332, 0.321], "by_temperature_w_per_m_k": {"100 K": 0.273, "150 K": 0.31, "200 K": 0.327, "250 K": 0.335, "300 K": 0.34, "400 K": 0.346, "500 K": 0.348, "600 K": 0.35}}, "run_times": ["r²SCAN+rVV10 relaxation, perturbation theory and Allen–Feldman sums in our DFT code (100 atoms): 818 s on 16 vCPUs (AMD EPYC)."]}